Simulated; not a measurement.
{"formula": "YCuTe2", "space_group": "P3m1", "property": "point defect", "of": {"defect": "Mg on Cu's site"}, "method": {"name": "r²SCAN+rVV10 supercell at one k-point, searched from several starting structures in PBEsol, corrected for its size, and set against HSE06's band edges", "program": "VASP 6.6.1, with our DFT code for the band edges and the permittivity, and pydefect 0.10.1 for the correction"}, "notes": ["Charges from +1 to −1 were calculated, in a supercell of 48 atoms whose images lie 11.0 Å apart. There, at one mean-value k-point, away from Γ, VASP relaxed eleven defect structures with PBEsol, and then, with r²SCAN+rVV10, the best at each charge that the defect held. A relaxation stops, often at its first step in the second functional, once it is predicted to gain under 4 meV more in the first or 8 meV in the second, and that gain is counted. One that runs out of steps may have up to 50 meV left. The size correction (after Kumagai and Oba) uses a static permittivity of 13.5 to 18.2 by axis.", "Only the nearest neighbours are listed, so longer bonds may be left out.", "The remaining notes are on the crystal's structure and ground state.", "r²SCAN+rVV10 puts Cu's and Ag's filled d levels too high, so such a compound's gap is typically 0.6 to 1.1 eV too narrow, and can close.", "With spin–orbit coupling a gap in r²SCAN+rVV10 is usually too narrow, so it needn't be nearer the real one than the gap without."], "caution": "Some of these results are doubtful; see the notes after them.", "structure": {"cell": {"a": 4.323, "c": 6.856}, "sites": [["Y", "1a", 0, 0, 0], ["Cu", "1b", "1/3", "2/3", 0.3732], ["Te", "1b", "1/3", "2/3", 0.7523], ["Te", "1c", "2/3", "1/3", 0.2771]], "relaxed_in": "r²SCAN+rVV10", "starting_structure": "a calculated one from the Open Quantum Materials Database"}, "values": {"host_band_gap_eV": 1.13, "stable_charges": [1, 0], "transition_levels": [{"charges": "+1/0", "above_valence_band_eV": 1.1, "below_conduction_band_eV": 0.03, "kind": "shallow donor"}], "formation_energy_with_fermi_level_at_valence_band_top_eV": {"+1": 0.6, "0": 1.7}, "formation_energy_with_fermi_level_in_mid_gap_eV": 1.16, "growth_for_these_energies": {"favours_the_defect": "most", "chemical_potentials_from_elements_at_0_K_eV": {"Mg": -1.86, "Cu": 0.0}, "in_equilibrium_with": ["the phases into which the crystal would decompose, in its place", "elemental Cu", "solid Cu₇Te₄ from OQMD", "solid MgTe from the Materials Project"]}}, "ground_state": {"method": "r²SCAN+rVV10", "program": "our DFT code", "energy_above_hull_meV_per_atom": 29, "magnetic_order": "none"}, "notes_on_the_results": {"notes": ["Aligned by the mean electrostatic potential, HSE06's valence-band top lies 0.28 eV below r²SCAN+rVV10's, and its conduction-band bottom 0.09 eV above r²SCAN+rVV10's, whose gap is 0.76 eV with the supercell's settings. These values leave out spin–orbit coupling, which narrows the ground state's gap by 0.23 eV. Unless it is said below, a deep level stays put while those edges move, so its depth changes by that edge's shift.", "The level (+1/0) is shallow: no deeper state of its electron was found by a search that began in PBEsol, and a hydrogen-like model with a calculated band mass of 0.52 free-electron masses binds it by roughly 0.026 eV.", "At a charge of +1, it has 4 Te at 2.59 to 2.73 Å, where Cu had 4 Te at 2.59 Å, and lies 0.3 Å off the site.", "These energies put the crystal 29 meV per atom above its competing phases of other formulas, which is within the functional's error, so it is taken as level with them, which narrows the chemical potentials' range or fixes them.", "At a charge of −1 the extra electrons spread widely from each of the search's usual starting structures that settled in PBEsol, whose conduction band lies too low. So four distorted starting structures were relaxed again at a k-point where that band lies 0.08 eV higher. None gave a settled structure with those electrons localised in the gap. A DX centre isn't ruled out.", "With the Fermi level at the valence-band top, the formation energy is 3.36 eV at a charge of −1. By these runs that charge is never stable, and in a larger cell the defect may not keep it.", "The remaining notes are on the crystal's structure and ground state.", "Another structure of this formula, one from the Materials Project in space group P2/m, lies 7 meV per atom below the crystal."], "on_the_method": {"known_error": "Twenty donors' levels were 0.15 eV from measured ones on average, but the seven deeper than 0.1 eV were 0.4 off and the worst 1.4; formation energies were 0.5 eV off for Schottky and Frenkel pairs, nearly all in halides, and a like calculation of neutral oxygen vacancies was 0.8 eV off."}}, "run_times": {"this_property": ["Our DFT code, r²SCAN single point, 2 runs (4 atoms): 6 s (108 k-points) and 9 s (450 k-points) on 4 vCPUs (AMD EPYC).", "Our DFT code, r²SCAN single point with band energies, 3 runs (4 atoms, 243 k-points): from 10 s (bands at 12 k-points) to 15 s (bands at 142 k-points) on 4 vCPUs (AMD EPYC), summing to 36 s.", "Our DFT code, HSE06 single point with band energies (4 atoms, 196 k-points, bands at 3 k-points): 43 s on 16 vCPUs (AMD EPYC).", "Our DFT code, HSE06 single point (4 atoms, 196 k-points): 27 s on 16 vCPUs (AMD EPYC).", "Our DFT code, r²SCAN single point with band energies (4 atoms, 240 k-points, bands at 4 k-points): 5 s on 4 vCPUs (AMD EPYC).", "Our DFT code, r²SCAN DFPT Γ-point phonons, permittivity and Born charges with their ground state (4 atoms, 196 k-points, 700-point k-mesh for the density and further k-points of its own for the field's response): 81 s on 4 vCPUs (AMD EPYC).", "pydefect, finite-size charge corrections, 10 runs: 2 s each on 4 vCPUs (Intel Xeon), summing to 20 s.", "Its runs, timed or not, include those on the perfect crystal, and any on an element, but not those behind its hull of competing phases."]}}